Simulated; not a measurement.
{"formula": "PrGdV2O8", "space_group": "I-4m2", "property": "effective masses", "method": {"name": "r²SCAN without spin–orbit coupling or phonons, as the bare bands' conductivity masses, averaged over each edge's carriers at 300 K", "program": "Our DFT code and BoltzTraP2 26.3.1", "known_error": "We have no test on magnets or on bands as narrow as its holes', whose masses depend strongly on the functional, and whose real carriers often hop as small polarons."}, "notes": ["A carrier's mass is the harmonic mean over directions.", "The distance to the next band is the least at one k-point, among the states within 0.1 eV of the edge.", "A density-of-states mass is that of one band with both spins which would hold as many carriers.", "Spin–orbit coupling on its heavy atoms can change the masses markedly.", "Real 4f levels, which are left out, can lie within the gap, and then take the place of a band edge.", "The moments are held in their order, which a real crystal may have lost at 300 K. Another order, even of nearly the same energy, can halve or double a heavy mass.", "The remaining notes are on the crystal's structure and ground state.", "Pr is calculated as trivalent, with its 4f electrons held in the core, so their moment and levels are left out. Its PAW file is pslibrary's, regenerated with an added f projector that was set by agreement with VASP.", "Pr's filled 4f level can really lie above the anions' bands, and narrow the gap greatly.", "The gap in r²SCAN is usually too narrow, unless a real 4f level lies inside it.", "r²SCAN can choose the wrong magnetic order, or give one to a crystal that really has none."], "caution": "The crystal's structure or ground state is in some doubt; see the notes after the results.", "structure": {"cell": {"a": 7.319, "c": 6.407}, "sites": [["Pr", "2a", 0, 0, 0], ["Gd", "2c", 0, 0.5, 0.25], ["V", "2b", 0, 0, 0.5], ["V", "2d", 0, 0.5, 0.75], ["O", "8i", 0.1829, 0, 0.6666], ["O", "8i", 0.3225, 0, 0.0772]], "relaxed_in": "r²SCAN", "starting_structure": "a guess, made by putting other elements into another crystal's structure, and relaxing or resizing it with learned potentials"}, "values": {"electron_mass_mₑ": 1.2, "electron_masses_by_direction_mₑ": {"in the ab plane": 1.3, "along c": 0.96}, "electron_density_of_states_mass_mₑ": 0.75, "effective_density_of_conduction_states_at_300_K_per_cm3": 1.6e+19, "conduction_bottom_at": "Γ", "distance_to_the_next_conduction_band_of_its_spin_eV": 0.68, "distance_to_the_conduction_bottom_of_the_other_spin_eV": 0.06, "hole_mass_mₑ": 4.3, "hole_masses_by_direction_mₑ": {"in the ab plane": 3.5, "along c": 7.7}, "hole_density_of_states_mass_mₑ": 7.6, "effective_density_of_valence_states_at_300_K_per_cm3": 5.2e+20, "valence_top_at": "Γ", "distance_to_the_next_valence_band_of_its_spin_eV": 0.0, "distance_to_the_valence_top_of_the_other_spin_eV": 0.01}, "ground_state": {"method": "r²SCAN", "program": "our DFT code", "energy_above_hull_meV_per_atom": 6, "magnetic_order_without_the_4f_moments_of_Pr": "ferromagnetic", "kind_of_order_is_decided_in_this_method": false}, "notes_on_the_results": {"notes": ["The remaining notes are on the crystal's structure and ground state.", "The magnetic order is undecided, since the lowest states are too close to rank with confidence."]}, "run_times": {"this_property": ["Our DFT code, r²SCAN single point with band energies, 6 runs (12 atoms, 256 k-points, spin-polarised): from 8 s (bands at 62 k-points) to 56 s (bands at 320 k-points) on 16 vCPUs, summing to 3.3 min.", "Our DFT code, r²SCAN single point with band energies (12 atoms, 256 k-points, bands at 1 k-point, spin-polarised): 38 s on 4 vCPUs (Intel Xeon).", "BoltzTraP2, band interpolation and Boltzmann transport (12 atoms, 14 bands, 554 irreducible k-points): 31 s on 4 vCPUs (AMD EPYC).", "Together these used 58 vCPU-minutes."]}}